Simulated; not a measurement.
{"formula": "Pd15PtIn4", "space_group": "P4/mmm", "property": "plasma frequency and Fermi velocity", "method": {"name": "r²SCAN", "program": "The DFT code and BoltzTraP2 26.3.1", "known_error": "In our tests on 28 metals, its plasma frequencies missed the measured ones by 13% in the median and were mostly too high, most of all in the magnets Fe and FeSn, at 1.7 and 2.6 times the measured."}, "notes": ["BoltzTraP2 interpolated the bands from 7854 irreducible k-points. The sums over the Fermi surface are at 300 K, without spin–orbit coupling. The plasma frequency is Drude's, unscreened. All electrons are taken to have one mean free path λ, which isn't calculated. Correlations that make electrons heavier are left out."], "structure": {"cell": {"a": 3.976, "c": 19.949}, "sites": [["Pd", "1a", 0, 0, 0], ["Pd", "2e", 0, 0.5, 0.5], ["Pd", "2g", 0, 0, 0.1961], ["Pd", "2g", 0, 0, 0.3983], ["Pd", "4i", 0, 0.5, 0.0971], ["Pd", "4i", 0, 0.5, 0.2974], ["Pt", "1c", 0.5, 0.5, 0], ["In", "2h", 0.5, 0.5, 0.1974], ["In", "2h", 0.5, 0.5, 0.3992]], "relaxed_in": "r²SCAN", "starting_structure": "a calculated one from the Alexandria database"}, "values": {"plasma_frequency_eV": 3.72, "rms_fermi_velocity_1e5_m_per_s": 3.13, "resistivity_times_mean_free_path_1e-16_ohm_m2": 13.7, "lowest_plasma_frequency_eV": 3.01, "highest_plasma_frequency_eV": 4.02, "resistivity_times_mean_free_path_along_best_axis_1e-16_ohm_m2": 11.7, "resistivity_times_mean_free_path_along_worst_axis_1e-16_ohm_m2": 20.6}, "ground_state": {"method": "r²SCAN", "program": "dft", "energy_above_hull_meV_per_atom": 25, "magnetic_order": "none"}, "notes_on_the_results": {"notes": ["The plasma frequency is 4.02 eV in the ab plane and 3.01 along c, with a root mean square of 3.72. On their own k-mesh, these sums have 0.85 states per eV and atom at the Fermi level.", "The resistivity times λ is 11.7 × 10⁻¹⁶ Ω m² in the ab plane and 20.6 along c, with a harmonic mean of 13.7."]}, "run_times": {"this_property": ["r²SCAN single point with band energies, 40 runs (20 atoms, 144 k-points): from 14 s (bands at 44 k-points) to 1.8 min (bands at 245 k-points) on 16 vCPUs, summing to 23 min.", "r²SCAN single point with band energies, 20 runs (20 atoms, 144 k-points): from 63 s (bands at 228 k-points) to 6.3 min (bands at 245 k-points) on 4 vCPUs, summing to 48 min.", "r²SCAN single point with band energies, 6 runs (20 atoms, 144 k-points): from 3 s (bands at 160 k-points) to 4 s (bands at 240 k-points) on one H100 GPU, summing to 22 s.", "BoltzTraP2, band interpolation and Boltzmann transport, 6 runs (20 atoms): from 4 s (16 bands, 44 irreducible k-points) to 2.1 min (17 bands, 2,880 irreducible k-points) on 4 vCPUs (AMD EPYC), summing to 3.0 min.", "BoltzTraP2, band interpolation and Boltzmann transport (20 atoms, 17 bands, 7,854 irreducible k-points): 7.3 min on 32 vCPUs (AMD EPYC).", "Together these used 13 vCPU-hours and 22 s of an H100."]}}